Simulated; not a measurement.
{"formula": "MnNbTe2", "space_group": "Cmce", "property": "electric field gradients and quadrupole couplings", "method": {"name": "r²SCAN+rVV10", "program": "dft", "known_error": "In our tests on 74 crystals, none a known magnet or with a U, 83 quadrupole couplings lay typically 10% from the measured ones, but small ones can be far off, and in four salts with nearly degenerate d orbitals Fe's Mössbauer splittings were mostly 1.6 to 3 times too large."}, "notes": ["The gradients are for atoms at rest. Vzz is the tensor's principal value of largest size. A coupling is the size of eQVzz/h, for the isotope's tabulated quadrupole moment Q (Stone, IAEA, INDC(NDS)-0833, 2021). A site's number counts its element's sites in the structure's order.", "Spin–orbit coupling is left out, which can move the gradients at and beside Te. In our tests it moved some heavy elements' by next to nothing, and Bi's in Bi₂Se₃ by over half.", "The gradients are those of the magnetic state, whose order, uneven filling of the orbitals or slight distortion can give a site a gradient or an asymmetry that the structure's symmetry forbids. Where it makes a site's atoms differ, the largest is given. An NQR line leaves out the hyperfine field of that order, which would split it.", "The remaining notes are on the crystal's structure and ground state.", "r²SCAN+rVV10 can give a metal moments that are too large, or that the real one lacks, and can choose the wrong order."], "caution": "Some of these results are doubtful; see the notes after them.", "values": {"sites": {"Mn": {"Vzz_1e21_V_per_m2": -4.13, "asymmetry": 0.78, "isotope": "55Mn", "quadrupole_coupling_size_MHz": 33.0, "highest_NQR_line_MHz": 9.05}, "Nb": {"Vzz_1e21_V_per_m2": 6.49, "asymmetry": 0.92, "Vzz_axis": "at 83° to its shortest bond (to Mn)", "isotope": "93Nb", "quadrupole_coupling_size_MHz": 50.2, "highest_NQR_line_MHz": 7.77}, "Te1": {"Vzz_1e21_V_per_m2": -8.23, "asymmetry": 0.01}, "Te2": {"Vzz_1e21_V_per_m2": -15.6, "asymmetry": 0.4}}}, "structure": {"cell": {"a": 8.348, "b": 14.871, "c": 6.372}, "sites": [["Mn", "8f", 0, 0.0685, 0.149], ["Nb", "8d", 0.276, 0, 0], ["Te", "8e", 0.25, 0.1645, 0.25], ["Te", "8f", 0, 0.1052, 0.735]], "relaxed_in": "r²SCAN+rVV10", "starting_structure": "a guess, made by putting other elements into another crystal's structure, and relaxing or resizing it with learned potentials"}, "ground_state": {"method": "r²SCAN+rVV10", "program": "dft", "energy_above_hull_meV_per_atom": 90, "magnetic_order": "antiferromagnetic", "kind_of_order_is_decided_in_this_method": false}, "notes_on_the_results": {"notes": ["By Löwdin's projections, Nb's d orbitals hold 4.45 electrons, and dxy + dx²−y² − (dxz + dyz)/2 − dz² is +0.24, with z along the axis of Vzz. These counts move charge from anions to cations, so they compare only between sites with like neighbours, and to about 0.03 electron. A positive imbalance makes Vzz more positive, but uneven p orbitals, which aren't counted, often outweigh it.", "At Mn, Te1 and Te2, a coarser mesh of k-points may change the gradient by up to a quarter, or by 0.04 × 10²¹ V/m² where it is small.", "Where the asymmetry is near 1, Vzz's sign and axis say little.", "The remaining notes are on the crystal's structure and ground state.", "The crystal's relaxation began in space group P2_1/c with 16 atoms in the primitive cell, and ended within 0.03 Å of the higher symmetry of space group Cmce.", "The magnetic order is undecided, since the lowest states are too close to rank with confidence."]}, "run_times": {"this_property": ["r²SCAN+rVV10 single point with electric field gradients, 2 runs (32 atoms, spin-polarised): 4.3 min (80 k-points) and 7.4 min (126 k-points) on 16 vCPUs (Intel Xeon).", "r²SCAN+rVV10 single point (32 atoms, 120 k-points, spin-polarised): 4.2 min on 16 vCPUs (AMD EPYC).", "Together these used 4.3 vCPU-hours."]}}